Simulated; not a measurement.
{"formula": "Al", "space_group": "P6_3/mmc", "property": "optical response and colour of a metal", "method": {"name": "r²SCAN", "program": "dft", "known_error": "In our tests on 21 metals, its reflectance near 633 nm missed the measured one by 4 percentage points in the median, but by 19 to 28 in copper, TiN and AuAl₂, and in an earlier test by 38 in VN."}, "notes": ["The spectrum is that of independent particles, without local fields or spin–orbit coupling. The free electrons' damping isn't calculated, but taken as 0.1 eV. The transitions between bands are smeared by 0.1 eV, and their lifetimes, which would smooth peaks and dips, are left out.", "A reflectance is a flat surface's at normal incidence, and the colour is that of its mirror reflection in daylight. They and ε are means over polarisations. The film is free-standing and has that mean ε, and the sunlight is AM1.5G. The sphere is far smaller than the wavelength, and a value for a range is a mean over photon energy.", "The lowest plasmon is taken as the first energy at which ε₁ rises through zero with an ε₂ under 2, or under 5 if that zero is sharp. The strongest peak of energy loss can lie far higher. Over 8 eV ε₁ often grazes zero, so the plasmon can be many eV wide, and another zero could have counted. Its energy hasn't been tested against measurement.", "The remaining notes are on the crystal's structure and ground state.", "A crystal with this formula and space group has been made, but this one began from another, predicted structure, and needn't have the same arrangement of atoms."], "caution": "The crystal's structure or ground state is in some doubt; see the notes after the results.", "values": {"unscreened_plasma_energy_of_free_electrons_eV": 11.32, "least_unscreened_plasma_energy_over_polarisations_eV": 11.06, "polarisation_of_plasmon_and_onset": "none, as they are those of the mean ε", "lowest_plasmon_eV": 16.03, "interband_onset_eV": null, "reflectance_percent": {"450 nm": 92, "550 nm": 92, "633 nm": 92, "650 nm": 92}, "permittivity_at_633_nm": {"ε1": -62, "ε2": 22}, "interband_ε2": {"0.5 eV": 99, "0.75 eV": 175, "1 eV": 90, "1.25 eV": 69, "1.5 eV": 50, "2 eV": 19, "3 eV": 5.8, "5 eV": 1.2}, "plasmonic_quality_−ε1/ε2_at_633_nm": 2.9, "colour_CIELAB": {"L*": 97, "a*": 0, "b*": 0, "C*": 0}, "sunlight_absorbed_by_an_opaque_piece_percent": 8, "daylight_through_a_10_nm_film_percent": 8, "width_of_hyperbolic_range_eV": 0.0, "absorption_of_a_small_sphere_in_water_um2_per_um3": {"400 to 700 nm": 2.1, "700 to 1350 nm": 0.66}, "mean_interband_ε2_from_800_to_2500_nm": 98}, "measured": ["Measured on Al (Fm-3m): plasma energy 12.5 eV (298 K, intraband Drude strength, optical).", "Measured on Al (Fm-3m): plasma energy 14.8 eV.", "Measured on Al (Fm-3m): plasma energy 14.76 eV (Drude fit to measurements, epsilon infinity taken as 1)."], "structure": {"cell": {"a": 2.824, "c": 9.253}, "sites": [["Al", "2a", 0, 0, 0], ["Al", "2c", "1/3", "2/3", 0.25]], "relaxed_in": "r²SCAN", "starting_structure": "a calculated one from the Alexandria database"}, "ground_state": {"method": "r²SCAN", "program": "dft", "energy_above_hull_meV_per_atom": 16, "magnetic_order": "none"}, "notes_on_the_results": {"notes": ["The free electrons' plasma energy is 11.32 eV (11.1 across c and 11.8 along c). With the transitions between bands, the lowest plasmon lies at 16.03 eV, where the mean ε₁ rises through zero and ε₂, with the free electrons' part, is 0.04.", "Up to 8 eV, the mean ε₂ of the transitions between bands has a local peak of 176 at 0.8 eV. It is already over 1 at 0.3 eV, the lowest energy that is looked at, so no onset is given. A clear window, in which it stays under 1 just above the plasmon, is looked for only where the plasmon lies under 5 eV.", "The absorption of a small sphere of it in water has no strong, clear peak between 0.5 and 5 eV, but rises to 20 μm² per μm³ by 5 eV. The sphere's plasmon needs ε₁ near −3.5 and a small ε₂.", "The remaining notes are on the crystal's structure and ground state.", "Another structure of this formula, a measured one (COD 9012002) in space group Fm-3m, lies 15 meV per atom below the crystal."]}, "run_times": {"this_property": ["r²SCAN single point with independent-particle optics (4 atoms, 1,125 k-points, 29 bands, k·p interpolation between the k-points): 35 s on 4 vCPUs (AMD EPYC)."]}}